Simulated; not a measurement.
{"formula": "NaYCdF6", "space_group": "P3", "property": "spin–orbit splittings at the band edges", "method": {"name": "r²SCAN with spin–orbit coupling", "program": "dft", "known_error": "In our tests on 11 semiconductors with no atom heavier than tellurium, r²SCAN's split-off energies were typically 5% under the measured ones (in Carrier and Wei, arXiv:cond-mat/0403409), while its gaps are usually too narrow, and its spin splittings have had only one test against measurement (Sakano et al., arXiv:1205.3005)."}, "notes": ["The bands, and so the gap, were made self-consistent with spin–orbit coupling, with no atom moved.", "Coordinates of k are in the reciprocal axes of the conventional cell.", "The remaining notes are on the crystal's structure and ground state.", "The gap of a halide in r²SCAN is typically 25 to 35% too narrow, by our tests."], "structure": {"cell": {"a": 5.941, "c": 3.527}, "sites": [["Na", "1a", 0, 0, 0], ["Y", "1b", "1/3", "2/3", 0.3118], ["Cd", "1c", "2/3", "1/3", 0.8008], ["F", "3d", 0.091, 0.4008, 0.8094], ["F", "3d", 0.3802, 0.3075, 0.3049]], "relaxed_in": "r²SCAN", "starting_structure": "a calculated one, made by putting other elements into a structure from the Materials Project or the Crystallography Open Database and relaxing it with the learned potential PET-OMat"}, "values": {"r²SCAN_gap_without_the_coupling_eV": 6.06, "r²SCAN_gap_with_the_coupling_eV": 6.04, "valence_top_at": "near k = (0, 0, 0.39)", "conduction_bottom_at": "Γ", "valence_spin_splitting_meV": 11, "conduction_spin_splitting_meV": 0, "conduction_spin_splitting_coefficient_α_eV_Å": "under 0.05"}, "ground_state": {"method": "r²SCAN", "program": "dft", "energy_above_hull_meV_per_atom": 0, "magnetic_order": "none"}, "notes_on_the_results": {"notes": ["Without the coupling, neither edge is a threefold level that lies clear of the other bands, so no split-off energy is given.", "Spins at the valence edge: the band's two branches lie 11 meV apart. The edge lies 0.198 Å⁻¹ from A, where time reversal makes them meet, and 12 meV higher than the band there. That is more than the splitting, so the edge has been moved by something else, and no linear coefficient describes it.", "Spins at the conduction edge: the band's two branches lie within 1 meV of each other. Near Γ they have no splitting that is linear in k, or one with a coefficient under 0.05 eV Å."]}, "run_times": {"this_property": ["r²SCAN+SOC single point with band energies (9 atoms, 112 k-points, with a search for the band edges over many further k-points): 10 s on 16 vCPUs (AMD EPYC)."]}}